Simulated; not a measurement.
{"material": "amorphous SiO₂/largely crystalline HfO₂ with an oxide layer of 50% Gd and 50% La", "family": "dipole layers between amorphous silica and largely crystalline hafnia", "design": {"dopant": "La", "codopant": "Gd", "share": 50}, "added_cations_1e14_per_cm2": {"Gd": 3.63, "La": 3.63}, "method": "Learned potentials made this structure. NEP89 quenched the two films, and PET-MAD relaxed them, and then, with every mass set to 25 u, melted the middle of the stack at 5000 K, held it at 3200 K for 4.5 ps, cooled it to 1400 K in 9 ps and then to 100 K, and relaxed it. r²SCAN in VASP at 420 eV (PAW, Γ point, dipole correction) then relaxed it for up to 12 steps, towards 0.12 eV/Å. Atoms tagged 0 stayed where the potentials put them, and those tagged 2 moved as one body. A threshold shift is the vacuum step of a blank, which is the same stack with a layer of HfO₂, less this stack's. The learned potential is poor for open 4f shells, so it melted Y in place of Gd, and only the DFT relaxation tells the two apart. There Gd is trivalent, with its 4f electrons held in the core, so their levels are left out of the gap. Our DFT code has no PAW file of Eu, Gd or Yb with 4f in the core, so VASP calculated these cells. The undoped ones are our DFT code's.", "check_against_measurements": "This method missed its check: for six elements, differences between mean shifts were 0.32 V off, where 0.25 was allowed and predicting no change gives 0.44. That supports a large change's direction, and not its size. The other quantities are unchecked. Measured with Gd alone, in other stacks: about −0.35 V from a cap of unknown dose, though +0.11 V without the gate's silicon overlayer (Caraveo-Frescas et al., Applied Physics Letters, 2012).", "limits": "There is no silicon channel, gate metal or fixed charge, and the layer was put at the interface by hand. The potentials have no explicit long-range electrostatics. PET-MAD's energies favour large dipoles more than r²SCAN's do, so it probably exaggerates differences between layers. The slab's free faces can set its gap. The melt's height is fixed by an assumed volume for each oxide, which the added thickness mostly repeats.", "note": "This is one small glass. Its step scatters from glass to glass by 0.6 to 1.2 V, depending on the layer, so only the mean of many is a prediction. A state's shares are of its weight inside VASP's PAW spheres, and another division would give other shares.", "zero_of_the_shifts": "The blank only adds HfO₂ to HfO₂, which should shift nothing, yet its vacuum step lies 0.26 ± 0.05 V from that of the stack with no layer, for an unknown cause. So the zero of these shifts is unsure by about that much, and those from the blank were mostly more negative than the measured ones.", "threshold_shift_of_all_cells_V": {"mean": -0.617, "standard_error": 0.077, "cells": 128, "mean_from_the_stack_with_no_layer": -0.352}, "r2SCAN": {"vacuum_step_hafnia_less_silica_eV": -1.091, "slab_gap_eV": 4.427, "highest_filled_state_shares": {"O": 0.91, "Si": 0.0, "Hf": 0.05, "La": 0.02, "Gd": 0.02}, "lowest_empty_state_shares": {"O": 0.14, "Si": 0.01, "Hf": 0.23, "La": 0.41, "Gd": 0.21}, "threshold_shift_V": -0.586, "largest_force_left_eV_per_angstrom": 0.185, "dopants": {"Gd": {"effective_coordination_number": 5.11, "oxygen_bond_angstrom": 2.257, "share_of_its_oxygens_on_Si": 0.56, "share_of_its_oxygens_on_Hf": 0.5}, "La": {"effective_coordination_number": 6.07, "oxygen_bond_angstrom": 2.46, "share_of_its_oxygens_on_Si": 0.36, "share_of_its_oxygens_on_Hf": 0.73}}, "Si_O_Si_bridges": 40, "oxygens_on_one_Si": 16, "O_O_bonds": 0}, "structure_from_the_learned_potentials": {"cell_angstrom": [10.5, 10.5, 29.0], "elements": "O O O O Si O O Si Si Si O O Si O O O O Si Si O O O O O Si Si O Si O O O O O Si Si Si O Si Si Si Si O O O O O O Si O O O O O O O O O O Si Si Si O O Si O O Si O O O Si O O O Hf O O Hf O O O Hf O O Hf O Hf Hf O O O O Hf Hf Hf O O O Hf Hf O O O O O O O Hf Hf Hf Hf O O Hf Hf O O O O Hf O O Hf Hf O Hf O Hf O O O Hf O O O O O O Hf O O O O O O O La O O O O La La Gd Gd La O O Gd O O O O Gd", "tags": "01001011111001110110111010011010100000000111001001101010000100000110111021211212122221222112111221122222221111111222111112112112121212122222121111111111111111111111", "positions_angstrom": [[6.782, 2.084, 7.273], [10.352, 6.98, 9.998], [2.41, 1.189, 8.07], [6.141, 0.869, 5.033], [1.422, 3.053, 13.855], [6.708, 7.78, 6.302], [3.578, 5.9, 14.002], [10.314, 0.96, 11.157], [9.388, 6.313, 8.926], [3.706, 7.493, 13.679], [8.539, 5.03, 14.339], [4.824, 8.987, 5.154], [7.979, 6.825, 6.72], [4.969, 2.124, 11.976], [2.724, 2.924, 12.89], [1.008, 9.612, 14.484], [10.348, 5.186, 7.955], [2.327, 0.521, 9.522], [6.811, 8.015, 12.872], [9.706, 1.882, 7.676], [1.199, 1.278, 10.398], [7.464, 9.462, 12.773], [8.098, 5.584, 9.639], [5.014, 4.557, 7.47], [4.711, 2.033, 10.342], [10.426, 5.354, 6.34], [1.465, 5.712, 5.888], [1.995, 0.383, 14.781], [2.011, 9.418, 9.234], [2.702, 5.34, 8.165], [10.443, 10.046, 11.913], [10.083, 3.88, 5.783], [2.25, 6.109, 16.426], [9.359, 0.531, 8.51], [7.016, 2.098, 5.66], [4.957, 0.007, 5.761], [5.346, 5.989, 5.212], [6.513, 0.741, 8.13], [1.21, 9.049, 7.793], [5.143, 7.518, 5.821], [9.977, 2.309, 6.129], [7.874, 9.926, 18.851], [0.289, 4.061, 13.27], [0.676, 4.497, 18.18], [9.336, 6.486, 5.844], [7.905, 10.429, 8.149], [4.072, 3.406, 9.636], [2.366, 6.455, 7.038], [0.948, 1.643, 5.794], [3.685, 0.763, 10.292], [6.002, 1.393, 9.556], [7.331, 5.355, 6.909], [0.926, 1.579, 14.328], [8.602, 1.874, 5.32], [5.307, 5.64, 9.832], [1.222, 7.476, 7.584], [6.362, 3.542, 5.26], [3.753, 7.246, 6.684], [2.174, 0.802, 6.474], [6.81, 5.629, 10.654], [5.979, 4.816, 6.19], [10.334, 9.829, 8.069], [5.356, 10.391, 7.359], [4.13, 4.898, 8.786], [1.809, 9.721, 6.446], [4.898, 2.755, 14.63], [4.082, 2.108, 13.362], [3.577, 0.885, 5.654], [9.182, 0.886, 10.036], [7.197, 4.39, 11.676], [8.972, 6.584, 14.364], [8.545, 7.534, 8.039], [7.546, 5.64, 22.14], [9.277, 1.723, 20.167], [2.294, 6.759, 22.437], [2.341, 4.286, 20.056], [7.144, 7.278, 18.115], [9.296, 1.508, 22.438], [0.646, 1.786, 18.286], [7.544, 8.166, 21.948], [5.718, 9.505, 20.1], [4.044, 4.175, 23.537], [4.036, 2.919, 21.954], [5.795, 8.132, 23.9], [2.294, 1.51, 22.438], [9.27, 7.412, 20.168], [5.796, 6.758, 22.432], [4.044, 9.424, 23.535], [2.297, 5.325, 23.967], [4.103, 9.67, 18.157], [10.061, 6.933, 13.183], [0.541, 8.166, 21.951], [7.387, 8.278, 19.851], [2.381, 0.609, 18.503], [4.044, 3.149, 19.835], [5.798, 5.324, 23.96], [0.543, 2.916, 21.956], [4.028, 7.07, 18.318], [5.808, 0.442, 18.657], [5.796, 1.508, 22.437], [9.295, 2.88, 23.908], [2.292, 8.132, 23.906], [5.795, 0.072, 23.963], [2.296, 0.074, 23.964], [4.044, 0.393, 22.145], [7.544, 2.916, 21.953], [3.997, 4.443, 18.059], [8.611, 3.633, 12.908], [7.525, 3.212, 19.785], [0.528, 3.194, 19.776], [4.015, 8.387, 19.827], [5.763, 6.96, 20.281], [0.234, 9.707, 18.376], [0.544, 9.421, 23.535], [7.545, 9.42, 23.534], [9.296, 0.071, 23.965], [1.946, 3.85, 15.155], [2.287, 7.024, 20.293], [5.546, 5.969, 16.387], [9.321, 0.721, 18.222], [0.766, 7.137, 18.314], [7.546, 0.391, 22.146], [2.298, 5.685, 18.502], [5.73, 5.704, 18.445], [9.294, 8.129, 23.903], [0.651, 8.343, 19.875], [9.254, 4.283, 19.914], [7.546, 4.174, 23.533], [5.818, 1.756, 20.304], [9.294, 5.323, 23.962], [2.325, 1.758, 20.263], [0.546, 4.172, 23.54], [7.397, 1.896, 18.203], [5.794, 2.883, 23.905], [2.303, 9.585, 19.915], [0.546, 0.389, 22.145], [0.547, 5.638, 22.147], [2.294, 2.883, 23.91], [9.297, 6.757, 22.433], [4.036, 8.168, 21.951], [6.088, 0.129, 16.61], [4.044, 5.642, 22.146], [8.904, 0.805, 16.262], [7.595, 7.452, 14.27], [9.929, 6.829, 15.684], [3.383, 0.688, 13.938], [5.455, 8.314, 16.28], [6.892, 6.996, 11.593], [9.707, 1.999, 12.208], [3.435, 8.298, 15.089], [7.335, 4.472, 18.047], [9.252, 5.78, 17.981], [9.162, 0.153, 13.928], [0.634, 8.04, 11.616], [4.006, 4.603, 15.729], [1.431, 8.406, 16.451], [4.106, 1.73, 18.349], [7.886, 2.252, 14.061], [1.302, 5.817, 14.406], [2.492, 7.683, 12.635], [2.236, 0.3, 16.396], [5.744, 4.286, 20.01], [5.238, 7.988, 13.369], [6.935, 1.98, 15.993]]}, "structure_after_r2SCAN": {"cell_angstrom": [10.5, 10.5, 29.0], "elements": "O O O O Si O O Si Si Si O O Si O O O O Si Si O O O O O Si Si O Si O O O O O Si Si Si O Si Si Si Si O O O O O O Si O O O O O O O O O O Si Si Si O O Si O O Si O O O Si O O O Hf O O Hf O O O Hf O O Hf O Hf Hf O O O O Hf Hf Hf O O O Hf Hf O O O O O O O Hf Hf Hf Hf O O Hf Hf O O O O Hf O O Hf Hf O Hf O Hf O O O Hf O O O O O O Hf O O O O O O O La O O O O La La Gd Gd La O O Gd O O O O Gd", "tags": "01001011111001110110111010011010100000000111001001101010000100000110111021211212122221222112111221122222221111111222111112112112121212122222121111111111111111111111", "positions_angstrom": [[6.782, 2.084, 7.273], [10.339, 6.968, 9.978], [2.41, 1.189, 8.07], [6.141, 0.869, 5.033], [1.253, 3.22, 13.696], [6.708, 7.78, 6.302], [3.462, 5.999, 13.909], [10.25, 1.122, 11.128], [9.374, 6.301, 8.922], [3.549, 7.59, 13.584], [8.409, 5.19, 14.271], [4.824, 8.987, 5.154], [7.979, 6.825, 6.72], [4.879, 2.17, 11.961], [2.581, 3.057, 12.764], [0.793, 9.761, 14.416], [10.348, 5.186, 7.955], [2.29, 0.547, 9.529], [6.624, 8.151, 12.744], [9.706, 1.882, 7.676], [1.147, 1.346, 10.351], [7.274, 9.601, 12.661], [8.053, 5.618, 9.627], [5.014, 4.557, 7.47], [4.688, 2.041, 10.328], [10.426, 5.354, 6.34], [1.465, 5.712, 5.888], [1.763, 0.551, 14.667], [1.977, 9.438, 9.25], [2.702, 5.34, 8.165], [10.347, 10.251, 11.954], [10.083, 3.88, 5.783], [1.99, 6.256, 16.319], [9.359, 0.531, 8.51], [7.016, 2.098, 5.66], [4.957, 0.007, 5.761], [5.346, 5.989, 5.212], [6.513, 0.741, 8.13], [1.21, 9.049, 7.793], [5.143, 7.518, 5.821], [9.977, 2.309, 6.129], [7.543, 10.169, 18.756], [0.144, 4.251, 13.097], [0.383, 4.687, 18.047], [9.336, 6.486, 5.844], [7.905, 10.429, 8.149], [4.077, 3.418, 9.624], [2.366, 6.455, 7.038], [0.948, 1.643, 5.794], [3.647, 0.78, 10.299], [5.975, 1.383, 9.55], [7.331, 5.355, 6.909], [0.725, 1.749, 14.164], [8.602, 1.874, 5.32], [5.246, 5.717, 9.779], [1.222, 7.476, 7.584], [6.362, 3.542, 5.26], [3.753, 7.246, 6.684], [2.174, 0.802, 6.474], [6.732, 5.726, 10.6], [5.979, 4.816, 6.19], [10.334, 9.829, 8.069], [5.356, 10.391, 7.359], [4.13, 4.898, 8.786], [1.809, 9.721, 6.446], [4.697, 2.854, 14.557], [3.904, 2.208, 13.278], [3.577, 0.885, 5.654], [9.132, 0.905, 10.015], [7.053, 4.506, 11.644], [8.757, 6.769, 14.285], [8.545, 7.534, 8.039], [7.226, 5.883, 21.982], [8.964, 1.942, 20.033], [1.974, 7.002, 22.279], [2.03, 4.488, 19.927], [6.823, 7.52, 17.996], [8.976, 1.751, 22.28], [0.342, 1.956, 18.175], [7.224, 8.409, 21.79], [5.396, 9.717, 19.957], [3.724, 4.419, 23.379], [3.716, 3.162, 21.796], [5.474, 8.375, 23.742], [1.974, 1.754, 22.28], [8.947, 7.624, 20.016], [5.476, 7.001, 22.274], [3.724, 9.668, 23.377], [1.977, 5.568, 23.808], [3.811, 9.912, 18.04], [9.804, 7.133, 13.08], [0.221, 8.409, 21.792], [7.066, 8.514, 19.72], [2.124, 0.849, 18.36], [3.75, 3.369, 19.706], [5.478, 5.567, 23.802], [0.222, 3.16, 21.798], [3.708, 7.286, 18.188], [5.512, 0.651, 18.53], [5.475, 1.751, 22.278], [8.975, 3.124, 23.75], [1.972, 8.376, 23.748], [5.474, 0.315, 23.805], [1.976, 0.317, 23.806], [3.724, 0.636, 21.986], [7.224, 3.159, 21.794], [3.718, 4.672, 17.995], [8.503, 3.798, 12.829], [7.222, 3.431, 19.65], [0.224, 3.394, 19.629], [3.689, 8.61, 19.677], [5.45, 7.19, 20.146], [-0.178, 9.857, 18.25], [0.224, 9.664, 23.377], [7.225, 9.664, 23.375], [8.975, 0.314, 23.807], [1.737, 3.999, 15.017], [1.98, 7.247, 20.165], [5.299, 6.159, 16.313], [9.016, 0.911, 18.106], [0.493, 7.323, 18.191], [7.225, 0.634, 21.988], [1.996, 5.876, 18.393], [5.428, 5.928, 18.364], [8.974, 8.372, 23.745], [0.324, 8.545, 19.726], [8.961, 4.48, 19.772], [7.226, 4.417, 23.375], [5.508, 1.975, 20.156], [8.974, 5.566, 23.804], [2.044, 1.971, 20.119], [0.225, 4.416, 23.381], [7.109, 2.12, 18.068], [5.474, 3.127, 23.746], [1.963, 9.786, 19.696], [0.225, 0.633, 21.987], [0.227, 5.881, 21.988], [1.973, 3.126, 23.752], [8.977, 7.0, 22.275], [3.716, 8.411, 21.792], [5.816, 0.303, 16.497], [3.724, 5.885, 21.987], [8.628, 0.937, 16.147], [7.339, 7.581, 14.175], [9.67, 7.085, 15.611], [3.162, 0.808, 13.828], [5.294, 8.48, 16.147], [6.797, 7.129, 11.479], [9.595, 2.23, 12.064], [3.258, 8.408, 14.977], [7.03, 4.716, 17.973], [8.962, 6.006, 17.879], [8.94, 0.323, 13.837], [0.472, 8.222, 11.552], [3.789, 4.719, 15.676], [1.249, 8.587, 16.38], [3.823, 1.971, 18.2], [7.76, 2.419, 13.945], [1.126, 6.016, 14.27], [2.265, 7.713, 12.605], [1.979, 0.526, 16.284], [5.442, 4.504, 19.91], [5.033, 8.125, 13.164], [6.673, 2.167, 15.853]]}, "run_times": ["melt and quench of 2 cells with the learned potential PET-MAD, 64 runs (164 atoms): 2,233 to 5,214 s each on 4 vCPUs (AMD EPYC, Intel Xeon).", "r²SCAN relaxation in VASP, 128 runs (164 atoms): 1,324 to 6,794 s each on 16 vCPUs (AMD EPYC, Intel Xeon).", "HSE06 single point in VASP, 4 runs (164 atoms): 1,535 to 2,508 s each on 16 vCPUs (AMD EPYC)."]}